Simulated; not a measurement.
{"formula": "Ge5AsTe4", "space_group": "I4/mmm", "property": "surface energy and work function", "of": {"face": "(1 0 1)", "terminations": ["Te, with Ge at 0.39 Å, Te at 0.82 Å, Ge at 1.22 Å, Te at 1.62 Å, Ge at 2.05 Å and Te at 2.44 Å beneath it as cut", "Ge, with As at 0.36 Å beneath it as cut"]}, "method": {"name": "r²SCAN+rVV10 on a slab", "program": "dft", "known_error": "In our r²SCAN tests, work functions were 0.2 eV too low on average and up to 0.7 (37 faces of 16 crystals), and five elements' mean surface energies within 21% of measurement; compounds' are untested."}, "notes": ["The surface stress is rough: in our test on one face of a metal, it went from 0.8 to 1.9 N/m with the mesh and the thickness.", "The cut breaks 14.7 Ge–Te (2.90 to 3.28 Å) and 3.3 Ge–As (2.90 Å) bonds per nm², for the two new faces together.", "The slab's two sides differ, so its energy and stress are their means, and any pair of numbers is in the order of the terminations.", "The slab is bare and stoichiometric. A learned potential (PET-OMat) chose its cut and starting positions, from which r²SCAN+rVV10 relaxed it, with its middle held. A reconstruction may have been missed, and no other thickness was tried.", "The values leave out spin–orbit coupling."], "caution": "Some of these results are doubtful; see the notes after them.", "structure": {"cell": {"a": 4.096, "c": 29.523}, "sites": [["Ge", "2a", 0, 0, 0], ["Ge", "4e", 0, 0, 0.2038], ["Ge", "4e", 0, 0, 0.4121], ["As", "2b", 0, 0, 0.5], ["Te", "4e", 0, 0, 0.0991], ["Te", "4e", 0, 0, 0.3009]], "relaxed_in": "r²SCAN+rVV10", "starting_structure": "a calculated one from the Alexandria database", "slab": {"atoms": 30, "thickness_A": 12.2, "surface_cell": {"a": 4.1, "b": 15.04, "gamma": 97.8}}}, "values": {"mean_surface_energy_J_per_m2": 0.4, "work_function_eV": [4.7, 4.5], "mean_tensile_surface_stress_averaged_over_directions_N_per_m": 0.3, "outer_atoms_move_out_from_slab_middle_A": [{"Te": 0.04}, {"Ge": 0.04}]}, "ground_state": {"method": "r²SCAN+rVV10", "program": "dft", "energy_above_hull_meV_per_atom": 113, "magnetic_order": "none"}, "notes_on_the_results": {"notes": ["Relaxed in a learned potential, the crystal itself gains a little by distorting, which may have lowered this surface energy by up to 0.03 J/m².", "Another cut of this face gives 0.37 J/m², as the mean of its two sides.", "Another cut of this face gives 0.38 J/m²."]}, "run_times": {"this_property": ["The learned potential PET-OMat, first guess at the structure, which DFT may not use (10 atoms): 8 s on 4 vCPUs (Intel Xeon).", "The learned potential PET-OMat, screening and relaxations of candidate slabs, 4 runs (at most 112 atoms): from 45 s (1 face) to 4.2 min (14 faces) on 16 vCPUs, summing to 7.2 min.", "r²SCAN+rVV10 relaxation in a fixed cell, 6 runs (cell with vacuum): from 62 s (40 atoms, 21 k-points, 5 steps) to 10 min (60 atoms, 15 k-points, 5 steps) on 16 vCPUs, summing to 27 min.", "r²SCAN+rVV10 single point, 10 runs: from 46 s (10 atoms, 920 k-points) to 5.7 min (30 atoms, 56 k-points, cell with vacuum) on 16 vCPUs, summing to 19 min.", "r²SCAN+rVV10 single point (60 atoms, 28 k-points, cell with vacuum): 8 s on one H100 GPU.", "Together these used 14 vCPU-hours and 8 s of an H100.", "These runs were for 6 cuts of its faces together."]}}